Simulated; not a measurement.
{"step": "RhCl(CO)2* + Al* → Rh(CO)2* + AlCl*", "covered_by": "Al*, 16 in the cell, or 15.8 a nm²", "face": "RhAl(110)", "about": "Part of a network of reactions for the thermal atomic layer deposition of RhAl on itself. The slab was cut from the crystal at rev-vdW-DF2's lattice (a = 2.990 Å), and is 6.4 Å thick, with its lowest 50% of atoms held and Al and Rh outermost. In rev-vdW-DF2 it had the lowest surface energy of 8 endings of 5 low-index faces that aren't polar, each in its smallest cell, at chemical potentials midway between those of the film's equilibria with its two neighbouring solids. In rev-vdW-DF2's tests of this slab with Cl, CO and an adatom, a finer k-mesh than the energies' moved an energy of adsorption by up to 0.04 eV (2.3%), a wider cell (where the site was the same) by 0.009 eV (0.5%), and more held layers by 0.06 eV (3.7%), where the percentages are of those energies' mean size.", "method": "Plane-wave PAW DFT in our DFT code. rev-vdW-DF2 made the structures and vibrations, from starts that learned potentials proposed, and r²SCAN+rVV10, optB88-vdW and RPBE are single points on those structures. optB88-vdW is close kin to rev-vdW-DF2, so their agreement shows little. RPBE has no dispersion, so it binds large fragments too weakly, to the slab and to each other. A star marks what is adsorbed. Energies are electronic, with no zero-point energy unless they say so. PET-MAD ran with D3 dispersion. The slab is Al32Rh32, with its lowest 32 atoms held, in a cell of 1.01 nm² by 25 Å, with a dipole correction. Its k-mesh is 2×2 shifted for structures and 3×3 for energies, which are extrapolated from a Gaussian smearing of 0.2 eV. Each energy had a search for lower electronic states. rev-vdW-DF2's also tested for a magnet, and the other methods have spin only where it found one. In a bond or a structure the slab's atoms are marked (s) and the layer's (l), and z is from the slab's highest atom under the layer alone. Atoms count as bonded within 1.22 times the sum of their covalent radii plus 0.1 Å, and hollows of different stacking aren't told apart. Wavenumbers are with the slab held still, so by the reduced mass the stretch of a bond to one of its atoms is too low, by up to about half where that atom is much the lighter. The layer is held still too, so the stretch of a heavy atom's bond to one of its light atoms can be several times too low. The layer serves as the surface. Its atoms stay near their places in the lowest arrangement found in which all touch the slab, and none of the slab's moves by over about 1.8 Å. Each energy is taken against that layer alone. Whatever the equation names is added to the whole layer. Whether such a layer would form, or last at a process's temperature, isn't tested here. Each reactant and product is at its lowest found, in a cell of its own with the whole layer.", "the_layer_alone_in_rev-vdW-DF2": {"copies_by_their_bonds": {"Al to 1 Al and 1 Rh": 4, "Al to 1 Al and 2 Rh": 4, "Al to 2 Al and 1 Rh": 4, "Al to 2 Al": 2, "Al to 2 Al and 2 Rh": 2}, "contacts_of_bonding_length_between_copies": {"Al–Al": 48}}, "search": "The learned potential PET-MAD began 18 scans and 40 guesses with the bonds half made, and refined the lowest. DFT tried 2 of its lowest paths, and a lower one may exist. Moves between sites are taken to be faster than the step.", "known_errors": ["Against 15 barriers of small molecules on Ru, Rh, Ir and NiAl, derived from measurements (three are those of functionals that match molecular beams, one of them RPBE), the mean absolute error was 0.41 eV (46% of the mean size) in rev-vdW-DF2, 0.50 (55%) in r²SCAN+rVV10, 0.35 (39%) in optB88-vdW and 0.16 (18%) in RPBE. On average rev-vdW-DF2 put the 7 from the gas 0.56 eV (77%) too low, the 5 splittings on the surface 0.29 eV (31%) too low and the 3 recombinations 0.28 eV (22%) too high. In rev-vdW-DF2, 29 differences between them of over 0.2 eV (0.87 on average) were 58% off, and 86% had the right sign. So rev-vdW-DF2 missed our pass mark (0.2 eV and 25%, with differences under 50% off and 85% right in sign). RPBE met it. Trends between faces are barely tested. No measured case had a halogen, a precursor or a large ligand, or was on Mo or a silicide.", "In all 26 whole reactions that were checked against tabulated enthalpies (of metal halides, carbonyls and RuO₄), all four methods put the way from the gaseous precursor to the film too far uphill, by a mean 1.6 to 1.9 eV a molecule (47% to 57% of the mean size). Their spread doesn't show this error, and how it's shared among the steps is unknown.", "That check is of clean faces. Among spectators only two values were checked, water's binding among O on Ru and CO's barrier to burning among O on Rh (with 0.44 of a layer, against the measured 0.5), and the mean absolute error was 0.18 eV (20% of the mean size) in rev-vdW-DF2, 0.33 (37%) in r²SCAN+rVV10, 0.18 (21%) in optB88-vdW and 0.27 (30%) in RPBE. These are too few for a pass.", "A lower arrangement may exist. A fragment that is no step's reactant has seldom had such a start.", "Of 161 random states and tops on covered faces, a search twice as long from another seed found one lower by over 0.1 eV for 29 (18%), by 1.12 eV at most, and only a higher one for 25. It found one for 1 of the 2 that had none.", "In 14 random cases with no spin in the narrower cells, VASP's r²SCAN+rVV10 gave the saddles' heights over their two ends within 0.008 eV of this program's on average (1.0% of their mean size), and 0.04 eV at worst."], "outcome": "On the lowest proposed path DFT found no saddle, and its start relaxed straight to the products. The top is no stationary point: DFT relaxed it with its reacting coordinates held where PET-MAD's path was highest, and with springs on any other bond within the adsorbate that was about to part.", "top_above_the_reactants_eV": {"covered": {"rev-vdW-DF2": -0.39, "r²SCAN+rVV10": -0.54, "optB88-vdW": -0.34, "RPBE": -0.15, "range": "0.39 eV, 110% of their mean size (0.20 eV without RPBE)"}}, "rates": {"about": "By transition-state theory, at kT/h over the highest in free energy of the top and the two sides, with no tunnelling, diffusion or count of equivalent paths. Where two fragments meet, a constant is per site, and is to be multiplied by both coverages. The adsorbate's atoms vibrate harmonically on a rigid slab, with imaginary modes and those under 50 cm⁻¹ raised to that, which understates the entropy of what is loosely bound. They leave out the layer's own vibrations and the entropy of its arrangements. The products apart have no energy here, so no rise to them is counted.", "°C": [200, 300, 400], "forward": {"rev-vdW-DF2_zero_point_change_to_the_top_eV": 0.0, "rev-vdW-DF2_prefactor_over_the_top_at_300_°C_per_s": "7.8e+11", "log10_rate_constant_per_s": {"rev-vdW-DF2": [13.0, 13.1, 13.1], "r²SCAN+rVV10": [13.0, 13.1, 13.1], "optB88-vdW": [13.0, 13.1, 13.1], "RPBE": [13.0, 13.1, 13.1], "range": [0.0, 0.0, 0.0], "range_without_RPBE": [0.0, 0.0, 0.0]}}}, "in_rev-vdW-DF2": {"apart": {"RhCl(CO)2*": "Rh to 4 Al; Cl to 1 Al", "Al*": "Al to 4 Al"}, "along_the_path": {"top": {"eV_against_the_top_on_the_structures_mesh": 0.0, "parting_Rh1–Cl6_Å": 2.7, "forming_Cl6–Al7_Å": 3.58, "bonded": "Rh to 4 Al; Cl to 1 Al; Al to 4 Al"}, "after": {"eV_against_the_top_on_the_structures_mesh": -0.69, "parting_Rh1–Cl6_Å": 4.23, "forming_Cl6–Al7_Å": 2.24, "bonded": "Rh to 4 Al; Cl to 1 Al; Al to 5 Al"}}, "at_the_top": {"bonds_to_the_slab_Å": {"Rh1–Al(l)": [2.4, 2.55, 2.6, 2.64], "Cl6–Al(l)": [2.21], "Al7–Al(l)": [2.64, 2.78, 2.8, 2.86]}, "own_bonds_Å": {"Rh1–C2": 1.93, "C2–O3": 1.15, "Rh1–C4": 1.94, "C4–O5": 1.15, "Rh1–Cl6": 2.7}, "bader_charge_e": "not given, as its basins were doubtful", "work_function_eV": {"the_layer_alone": 4.21, "with_it": 4.69}, "wavenumbers_cm-1": "23 44 51 72 82 101 107 110 137 160 171 194 274 307 336 375 398 416 456 1982 2009", "structure_Å": "Rh1 0.00 0.00 4.07; C2 -0.94 1.38 5.03; O3 -1.46 2.18 5.67; C4 1.65 -0.20 5.08; O5 2.61 -0.24 5.71; Cl6 -1.16 -1.87 5.63; Al7 -0.81 -5.23 4.42; Al(l) -1.29 -2.11 3.45; Al(l) -1.68 0.44 2.08; Al(l) 0.80 1.43 2.31; Al(l) 1.33 -1.33 2.27; Al(l) -3.03 -4.26 3.37; Al(l) -0.12 -4.00 2.03; Al(l) 0.70 -6.59 2.50; Al(l) -1.87 -6.38 2.03"}}, "notes": ["The equation's Al* is a further atom on the whole layer, which is often bound more weakly than the layer's own, and its coverage isn't the layer's. Handing the same piece to the layer's own atoms is another step, the plain splitting.", "Where a top lies below the reactants or the products, the barrier is only the rise to the higher of those."], "doubts": ["Some of these results are doubtful; see the notes after them."], "notes_on_the_results": {"doubts": ["RhCl(CO)2* moves an atom of the slab or the layer by 0.84 Å, so it doesn't simply lie on the face as that was cut.", "In rev-vdW-DF2 5 of 6 starts of RhCl(CO)2* didn't stay as they were. The lowest of those became Rh(CO)2* + Cl*, 1.17 eV below the given state, which may be short-lived.", "On PET-MAD 30 of 112 starts of RhCl(CO)2* broke up, so it may split as it lands. Its state is only the lowest that stayed whole.", "Al* moves distant atoms of the slab or the layer by up to 0.61 Å, so its energy may include a change of the face itself.", "The top moves distant atoms of the slab or the layer by up to 0.94 Å, so its energy may include a change of the face itself."]}, "run_times": ["a search for a fragment's layers with the learned potential PET-MAD (84 atoms): 952 s on 16 vCPUs (AMD EPYC).", "anneals by molecular dynamics, and relaxations with a learned potential, and not DFT (80 atoms): 127 s on one shared H100.", "relaxations with a learned potential, and not DFT (80 atoms): 1 s on one shared H100.", "rev-vdW-DF2 relaxation of a slab in our DFT code, 3 runs (80 atoms): 39 to 145 s each on 16 vCPUs (AMD EPYC, Intel Xeon).", "rev-vdW-DF2 single point on a slab in our DFT code, with a search for lower electronic states, 4 runs (80 to 87 atoms): 18 to 306 s each on 16 vCPUs (AMD EPYC).", "a search for a fragment's poses with the learned potential PET-MAD (86 atoms): 1,360 s on 16 vCPUs (AMD EPYC).", "a search for a step's saddles with the learned potential PET-MAD (87 atoms): 1,590 s on 16 vCPUs (AMD EPYC).", "rev-vdW-DF2 search for a saddle and its ends in our DFT code, with the learned potential PET-MAD choosing the steps (87 atoms): 383 s on 16 vCPUs (AMD EPYC).", "r²SCAN+rVV10 single point on a slab in our DFT code, with a search for lower electronic states, 2 runs (80 to 87 atoms): 91 to 104 s each on 16 vCPUs (AMD EPYC).", "optB88-vdW single point on a slab in our DFT code, with a search for lower electronic states, 2 runs (80 to 87 atoms): 45 to 121 s each on 16 vCPUs (Intel Xeon).", "RPBE single point on a slab in our DFT code, with a search for lower electronic states, 2 runs (80 to 87 atoms): 71 to 141 s each on 16 vCPUs (Intel Xeon).", "rev-vdW-DF2 force constants of an adsorbate by finite differences in our DFT code, 2 runs (87 atoms): 262 to 392 s each on 16 vCPUs (AMD EPYC, Intel Xeon)."]}